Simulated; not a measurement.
{"formula": "KClO3", "space_group": "R3m", "property": "spin–orbit splittings at the band edges", "method": {"name": "r²SCAN with spin–orbit coupling", "program": "dft", "known_error": "In our tests on 11 semiconductors with no atom heavier than tellurium, r²SCAN's split-off energies were typically 5% under the measured ones (in Carrier and Wei, arXiv:cond-mat/0403409), while its gaps are usually too narrow, and its spin splittings have had only one test against measurement (Sakano et al., arXiv:1205.3005)."}, "notes": ["The bands, and so the gap, were made self-consistent with spin–orbit coupling, with no atom moved.", "Coordinates of k are in the reciprocal axes of the conventional cell.", "The remaining notes are on the crystal's structure and ground state.", "A real form can lie above another if it is made at high pressure or temperature. DFT can also misrank two forms, as r²SCAN puts rutile above anatase, and hcp Co above bcc.", "The gap in r²SCAN is typically 20 to 30% too narrow, by our tests."], "caution": "The crystal's structure or ground state is in some doubt; see the notes after the results.", "structure": {"cell": {"a": 5.74, "c": 8.521}, "sites": [["K", "3a", 0, 0, 0], ["Cl", "3a", 0, 0, 0.4857], ["O", "9b", 0.1392, 0.8608, 0.4189]], "relaxed_in": "r²SCAN", "starting_structure": "a calculated one from the Materials Project"}, "values": {"r²SCAN_gap_without_the_coupling_eV": 5.53, "r²SCAN_gap_with_the_coupling_eV": 5.52, "valence_top_at": "zone-boundary point k = (0, 0, 1.5)", "conduction_bottom_at": "zone-boundary point k = (0, 0, 1.5)", "valence_spin_splitting_meV": 0, "valence_spin_splitting_coefficient_α_eV_Å": "under 0.05", "conduction_spin_splitting_meV": 0, "conduction_spin_splitting_coefficient_α_eV_Å": "under 0.05"}, "measured": ["Measured on KClO3 (P21/m): band gap 8.0 eV (reflection and photoemission yield spectra)."], "ground_state": {"method": "r²SCAN", "program": "dft", "energy_above_hull_meV_per_atom": 112, "magnetic_order": "none"}, "notes_on_the_results": {"notes": ["Without the coupling, neither edge is a threefold level that lies clear of the other bands, so no split-off energy is given.", "Spins at the valence edge: the band's two branches lie within 1 meV of each other. Near the zone-boundary point k = (0, 0, 1.5) they have no splitting that is linear in k, or one with a coefficient under 0.05 eV Å. The fit gives about 0.020, which is too small to be resolved here.", "Spins at the conduction edge: the band's two branches lie within 1 meV of each other. Near the zone-boundary point k = (0, 0, 1.5) they have no splitting that is linear in k, or one with a coefficient under 0.05 eV Å. The fit gives about 0.018, which is too small to be resolved here.", "The remaining notes are on the crystal's structure and ground state.", "Another structure of this formula, a measured one (COD 2106873) in space group P2_1/m, lies 7 meV per atom below the crystal."]}, "run_times": {"this_property": ["r²SCAN+SOC single point with band energies (5 atoms, 112 k-points, with a search for the band edges over many further k-points): 7 s on 16 vCPUs (AMD EPYC)."]}}